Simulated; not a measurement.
{"formula": "C4H10N8NiS2", "space_group": "C2/c", "property": "electric field gradients and quadrupole couplings", "method": {"name": "r²SCAN+rVV10", "program": "our DFT code", "known_error": "In our tests on 74 crystals, 83 quadrupole couplings of various elements lay typically 10% from the measured ones, and within 25% four times in five, though small ones can be far off."}, "notes": ["The gradients are for atoms at rest. Vzz is the tensor's principal value of largest size. A coupling is the size of eQVzz/h, for the isotope's tabulated quadrupole moment Q (Stone, IAEA, INDC(NDS)-0833, 2021). A site's number counts its element's sites in the structure's order.", "The gradient at Ni is less sure than the known error says. In our repeats of gradients over 0.3 × 10²¹ V/m² that passed our other checks, our DFT code's and VASP's sizes differed by over a quarter at 17 of 48 sites of Ni and 12 of 44 of Ir, against 4% of all others.", "Our tests had no ²H, and no ¹⁴N in a molecule. Where water or a CH₃, NH₃ or NH₄ group turns, a measured coupling is an average, and can be far smaller.", "The remaining notes are on the crystal's structure and ground state.", "In a crystal of molecules, the gap in r²SCAN+rVV10 was typically 35 to 45% narrower than by G₀W₀ in our tests."], "caution": "Some of these results are doubtful; see the notes after them.", "values": {"sites": {"Ni": {"Vzz_1e21_V_per_m2": -16.6, "asymmetry": 0.33, "isotope": "61Ni", "quadrupole_coupling_size_MHz": 65.1, "highest_NQR_line_MHz": 33.1}, "C1": {"Vzz_1e21_V_per_m2": 2.12, "asymmetry": 0.93}, "C2": {"Vzz_1e21_V_per_m2": 2.02, "asymmetry": 0.85}, "N1": {"Vzz_1e21_V_per_m2": 3.36, "asymmetry": 0.2, "Vzz_axis": "at 43° to the line to its nearest atom, an H", "isotope": "14N", "quadrupole_coupling_size_MHz": 1.66, "highest_NQR_line_MHz": 1.33}, "N2": {"Vzz_1e21_V_per_m2": 4.59, "asymmetry": 0.56, "Vzz_axis": "at 39° to the line to its nearest atom, an H", "isotope": "14N", "quadrupole_coupling_size_MHz": 2.27, "highest_NQR_line_MHz": 2.02}, "N3": {"Vzz_1e21_V_per_m2": -7.78, "asymmetry": 0.43, "Vzz_axis": "at 87° to the line to its nearest atom, an H", "isotope": "14N", "quadrupole_coupling_size_MHz": 3.85, "highest_NQR_line_MHz": 3.29}, "N4": {"Vzz_1e21_V_per_m2": -9.27, "asymmetry": 0.25, "Vzz_axis": "at 82° to the line to its nearest atom, an H", "isotope": "14N", "quadrupole_coupling_size_MHz": 4.58, "highest_NQR_line_MHz": 3.72}, "H1": {"Vzz_1e21_V_per_m2": 3.28, "asymmetry": 0.12, "isotope": "2H", "quadrupole_coupling_size_MHz": 0.227, "highest_NQR_line_MHz": 0.177}, "H2": {"Vzz_1e21_V_per_m2": 3.4, "asymmetry": 0.15, "isotope": "2H", "quadrupole_coupling_size_MHz": 0.235, "highest_NQR_line_MHz": 0.185}, "H3": {"Vzz_1e21_V_per_m2": 3.5, "asymmetry": 0.2, "isotope": "2H", "quadrupole_coupling_size_MHz": 0.242, "highest_NQR_line_MHz": 0.193}, "H4": {"Vzz_1e21_V_per_m2": 2.99, "asymmetry": 0.24, "isotope": "2H", "quadrupole_coupling_size_MHz": 0.206, "highest_NQR_line_MHz": 0.167}, "H5": {"Vzz_1e21_V_per_m2": 3.66, "asymmetry": 0.19, "isotope": "2H", "quadrupole_coupling_size_MHz": 0.253, "highest_NQR_line_MHz": 0.202}, "S": {"Vzz_1e21_V_per_m2": 21.6, "asymmetry": 0.39, "isotope": "33S", "quadrupole_coupling_size_MHz": 36.3, "highest_NQR_line_MHz": 18.6}}}, "structure": {"cell": {"a": 14.638, "b": 7.884, "c": 8.935, "beta": 113}, "sites": [["Ni", "4e", 0, 0.1008, 0.25], ["C", "8f", 0.1114, 0.2575, 0.0862], ["C", "8f", 0.1384, 0.047, 0.6351], ["N", "8f", 0.0522, 0.2686, 0.1632], ["N", "8f", 0.07, 0.0658, 0.693], ["N", "8f", 0.1602, 0.1081, 0.0892], ["N", "8f", 0.1901, 0.1769, 0.6085], ["H", "8f", 0.0172, 0.3833, 0.1439], ["H", "8f", 0.0661, 0.1876, 0.7283], ["H", "8f", 0.1771, 0.2966, 0.6361], ["H", "8f", 0.2118, 0.111, 0.0381], ["H", "8f", 0.2569, 0.1539, 0.6044], ["S", "8f", 0.1317, 0.4215, 0.9752]], "relaxed_in": "r²SCAN+rVV10", "starting_structure": "a measured one from the Crystallography Open Database"}, "ground_state": {"method": "r²SCAN+rVV10", "program": "our DFT code", "energy_above_hull_meV_per_atom": 55, "magnetic_order": "none"}, "notes_on_the_results": {"notes": ["By Löwdin's projections, N2's p orbital along the axis of Vzz holds 1.22 electrons, and the two across it 1.50 each on average; N3's p orbital along the axis of Vzz holds 1.60 electrons, and the two across it 1.23 each on average; N4's p orbital along the axis of Vzz holds 1.71 electrons, and the two across it 1.27 each on average. These counts move charge from anions to cations, so they compare only between sites with like neighbours, and to about 0.03 electron. In our tests such counts followed large changes of a gradient, but not always those of about 10%.", "Where the asymmetry is near 1, Vzz's sign and axis say little."]}, "run_times": {"this_property": ["Our DFT code, r²SCAN+rVV10 single point with electric field gradients (50 atoms, 96 k-points): 12 s on 16 vCPUs (AMD EPYC).", "Our DFT code, r²SCAN+rVV10 single point (50 atoms, 96 k-points): 45 s on 16 vCPUs (Intel Xeon).", "Together these used 15 vCPU-minutes."]}}